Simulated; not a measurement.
{"formula": "YCrOSe2", "space_group": "C2/m", "property": "altermagnetism and spin splitting", "method": {"name": "r²SCAN", "program": "dft", "known_error": "Its classing of a given order agreed with a second analysis for all 137 antiferromagnets in our tests, so it is as sure as the calculated order and structure."}, "notes": ["These values belong to the calculated collinear order, which may well not be the real one, and another order would have others.", "The remaining notes are on the crystal's structure and ground state.", "r²SCAN can give a metal moments that are too large, or that the real one lacks, and can choose the wrong order."], "caution": "The crystal's structure or ground state is in some doubt; see the notes after the results.", "structure": {"cell": {"a": 11.593, "b": 3.737, "c": 8.13, "beta": 91.82}, "sites": [["Y", "4i", 0.2283, 0, 0.3114], ["Cr", "2a", 0, 0, 0], ["Cr", "2d", 0, 0.5, 0.5], ["O", "4i", 0.3329, 0, 0.5584], ["Se", "4i", 0.0525, 0, 0.7018], ["Se", "4i", 0.3564, 0, 0.9637]], "relaxed_in": "r²SCAN", "starting_structure": "a calculated one, made by putting other elements into a structure from the Materials Project or the Crystallography Open Database and relaxing it with the learned potential PET-OMat"}, "values": {"is_altermagnet": false, "largest_spin_moment_within_a_sphere_μB": 2.88}, "ground_state": {"method": "r²SCAN", "program": "dft", "energy_above_hull_meV_per_atom": 36, "magnetic_order": "antiferromagnetic", "kind_of_order_is_decided_in_this_method": false}, "notes_on_the_results": {"notes": ["In the calculated order, spins are parallel out to 4.47 Å, and opposed in all of the Cr1–Cr1 pairs at 6.09 Å and in all of the Cr2–Cr2 pairs at 6.09 Å. An element's sites are numbered as they come in the structure. The real crystal's pattern can be another.", "It isn't an altermagnet, since a translation takes one spin's atoms to the other's, which makes the two spins' bands the same at every k-point. None of the orders that were searched is one.", "The remaining notes are on the crystal's structure and ground state.", "The magnetic order is undecided, since the lowest states are too close to rank with confidence.", "The ground state's bands, in r²SCAN, touch or overlap only slightly, and that functional can close a real gap."]}}